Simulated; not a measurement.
{"formula": "SrSe3", "space_group": "P-42_1m", "property": "Bader charges", "method": {"name": "r²SCAN+rVV10, with Bader's analysis of the density", "program": "our DFT code", "known_error": "In our tests on over 100 crystals, our DFT code's and VASP's mean charges of an element differed by 0.01 e in the median, and by about 0.3 e at most, in perchlorates, where our DFT code's match a calculation with all the electrons."}, "notes": ["Sites are numbered by element in the order of the structure's list, and are given only where an element's atoms differ by 0.05 e or more.", "A Bader charge is not an oxidation state: in a salt it's usually smaller, and in an alloy it also counts how the atoms share the space.", "Our own script averages the atoms' charges, and gives any maximum of the density on a bond between two like atoms of a non-metal or metalloid to those atoms.", "The remaining notes are on the crystal's structure and ground state.", "The gap in r²SCAN+rVV10 is typically 20 to 30% too narrow, by our tests."], "caution": "The crystal's structure or ground state is in some doubt; see the notes after the results.", "values": {"mean_charges_e": {"Sr": 1.53, "Se": -0.51}, "charges_of_unlike_sites_e": {"Se1": -0.14, "Se2": -0.69}, "mean_basin_volumes_Å3": {"Sr": 19.1, "Se": 27.8}}, "structure": {"cell": {"a": 7.146, "c": 4.016}, "sites": [["Sr", "2a", 0, 0, 0], ["Se", "2c", 0, 0.5, 0.1587], ["Se", "4e", 0.1972, 0.6972, 0.4877]], "relaxed_in": "r²SCAN+rVV10", "starting_structure": "a calculated one from the Alexandria database"}, "ground_state": {"method": "r²SCAN+rVV10", "program": "our DFT code", "energy_above_hull_meV_per_atom": 32, "magnetic_order": "none"}, "notes_on_the_results": {"notes": ["The remaining notes are on the crystal's structure and ground state.", "Learned potentials relaxed some other structures of this formula and put them higher, and DFT didn't calculate them, so one may still be lower."]}, "run_times": {"this_property": ["Our DFT code, r²SCAN+rVV10 single point with Bader charges (8 atoms, 180 k-points): 18 s on 4 vCPUs (AMD EPYC)."]}}